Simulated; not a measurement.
{"formula": "BaZnOS", "space_group": "Cmcm", "property": "relaxed structure and ground state", "method": {"name": "SCAN", "program": "VASP 6.6.1", "in_general": "The crystal is relaxed with density functional theory in VASP, a plane-wave PAW code, using SCAN, a meta-GGA functional, with spin. DFT starts from a learned potential's guess (PET-MAD or PET-OMat) where that lies near the starting structure, and from the starting structure too where the guess goes far. A few collinear magnetic orders are tried wherever a moment survives, and the relaxation keeps the starting symmetry unless such an order lowers it. All this is at 0 K, for perfectly ordered crystals, without zero-point energy, spin–orbit coupling, a Hubbard U or long-range dispersion forces. VASP gives the energies, forces and stresses, and our own optimiser moves the atoms and the cell, with the stress corrected for the finite cutoff."}, "structure": {"cell": {"a": 3.94, "b": 12.897, "c": 6.115}, "sites": [["Ba", "4c", 0, 0.3927, 0.25], ["Zn", "4c", 0, 0.0972, 0.25], ["O", "4a", 0, 0, 0], ["S", "4c", 0, 0.6919, 0.25]], "relaxed_in": "SCAN", "starting_structure": "a measured one from the Crystallography Open Database", "before_relaxation": {"space_group": "Cmcm", "cell": {"a": 3.962, "b": 12.854, "c": 6.117}, "sites": [["Ba", "4c", 0, 0.3921, 0.25], ["Zn", "4c", 0, 0.0978, 0.25], ["O", "4a", 0, 0, 0], ["S", "4c", 0, 0.6939, 0.25]]}}, "values": {"volume_Å3_per_atom": 19.42, "density_g_per_cm3": 5.36, "formation_energy_eV_per_atom": -2.051, "band_gap_eV": 2.69, "least_direct_gap_eV": 2.95, "magnetic_order": "none"}, "measured": ["Measured at 240 K: a = 3.962 Å, b = 12.854 Å and c = 6.117 Å (Broadley et al., Inorganic Chemistry, 2005; COD 4310117). The relaxed volume is 0.3% smaller. In the measured cell, the relaxed fractional coordinates put every atom within 0.03 Å of its measured place."], "notes_on_the_results": {"notes": ["Relaxed BaZnOS: space group Cmcm, 8 atoms in the primitive cell, 19.42 Å³ per atom, 5.36 g/cm³", "Neighbours: Ba has 4 O at 2.85 Å and 4 S at 3.25 Å [1 more S at 3.86 Å]. Zn has 2 O at 1.98 Å (101° apart) and 2 S at 2.32 Å [ZnO₂S₂ tetrahedron, angles 101 to 116°]. O has 2 Zn at 1.98 Å (180° apart) and 4 Ba at 2.85 Å. S has 2 Zn at 2.32 Å (116° apart) and 4 Ba at 3.25 Å. The shortest Ba–Zn distance is 3.29 Å, Ba–Ba 3.94 Å and Zn–Zn 3.94 Å.", "Formation energy: −2.051 eV per atom, from bcc Ba (space group Im-3m), hcp Zn (space group P6_3/mmc), O₂ molecules and orthorhombic S₈ (space group Fddd).", "Magnetism: no moments survive from a start with parallel spins.", "Band gap (SCAN): 2.69 eV, indirect, from Γ to the zone-boundary point k = (0, 1, 0). The least direct gap is 2.95 eV, at Γ. Here k is in the reciprocal axes of the conventional cell."]}, "run_times": {"this_calculation": ["VASP, SCAN single point, 2 runs (8 atoms): 3.3 min (45 k-points, spin-polarised, light settings) and 5.0 min (144 k-points) on 4 vCPUs (AMD EPYC).", "The learned potential PET-OMat, finite-difference Hessian to precondition DFT's relaxation (8 atoms): 9 s on 4 vCPUs (AMD EPYC).", "VASP, SCAN relaxation (8 atoms, 45 k-points, 3 steps): 4.3 min on 16 vCPUs (AMD EPYC).", "VASP, SCAN single point with band energies (8 atoms, 60 k-points, bands at 91 k-points): 5.5 min on 16 vCPUs (AMD EPYC).", "Together these used 3.2 vCPU-hours."]}}